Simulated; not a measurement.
{"material": "amorphous Si₁O₁.₄₅N₀.₃₆ on In₂AsP", "family": "amorphous insulators on silicon, germanium and other cubic channels", "design": {"channel": "In2AsP", "host": "Si", "guest": "Si", "share": 0.4, "nitrogen": 0.2}, "what": "one periodic stack of amorphous Si₁O₁.₄₅N₀.₃₆ and In₂AsP(001), with two interfaces", "formula": "In48As20N24O98P20Si61", "method": "A stack is periodic, with two abrupt interfaces on In₂AsP(001), and has no native oxide, interlayer, hydrogen or fixed charge. Both of the channel's faces end in In. The insulator has just enough extra anions to take the electrons of the faces' cut bonds. The channel is an unstrained, ordered cell of eight atoms, and not a random alloy. The insulator was melted and quenched between the faces by the learned potential PET-MAD, with every mass set to 25 u, under restraints that keep the channel whole, its back bonds free of anions, the anions apart and the film unpolarised. Then r²SCAN relaxed it for up to about eight steps at one k-point, with the channel's inner planes held, and lined up the two sides by the potentials at their atoms. The insulator's edges are medians over 6 cells of the glass alone, which PET-MAD quenched and r²SCAN relaxed. They are from PBE0 with 1/ε∞ of exact exchange, in one snapshot of PET-MAD's zero-point and 300 K vibrations. The channel's edges are HSE06's at r²SCAN's lattice, with the valence edge raised as spin–orbit coupling raises r²SCAN's. The code is our DFT code, but for the channel's lattice and spin–orbit shift and the glass's ε∞, which are VASP's.", "check_against_measurements": {"summary": "This method failed its check, against internal photoemission from one group on 12 channels and photoemission from seven groups on silicon. Between channels, a change in the insulator's conduction edge over the channel's valence edge was 0.68 eV off (root mean square), where 0.5 was allowed and predicting no change gives 0.70. A change of insulator was 0.69 eV off for electrons, against 0.64, and 0.87 for holes, against 0.92. Without silica, both were about twice as far off as predicting no change. Against internal photoemission, the conduction edges of insulators other than silica lay 0.5 eV too low on silicon, on average, and 0.5 eV too high on germanium. Barriers for holes were 0.7 eV too high on average, and Al₂O₃'s and HfO₂'s on silicon 0.9 to 2.3 eV too high. Nine of the alloy channels weren't compared, SiGe among them. The channel's gap, which the barrier for electrons subtracts, is unchecked, as are the density, the permittivity and the bonds.", "properties": {}}, "caveats": ["The potential feels no long-range field, and it sets where the ions near the interface end up, and so the interface's dipole. Melting eight pairs again in r²SCAN moved their mean barriers by up to 0.7 eV, and the standard errors leave that out.", "A stack has a gap if r²SCAN gives it over 0.3 eV at its one k-point. The others are averaged in, and the mean is unsound if they are the majority.", "By our own rule, a cell is partly crystallised if its cations' strongest Bragg peak is over half a perfect crystal's. Glassy ones have 0.15 to 0.4 of it, and some lie between.", "The hybrid's gaps of these glasses can miss those of real films by about 2 eV either way. Silica's is 9.9 eV against a measured 8.9 (Afanas'ev and Stesmans, 2000)."], "this_stack": {"electron_barrier_ev": null, "hole_barrier_ev": null, "r2scan_gap_at_one_k_point_ev": 0.049}, "mean_of_all_stacks": {"electron_barrier_ev": null, "hole_barrier_ev": null, "percent_with_a_gap": 40.0}, "partly_crystallised": false, "strongest_bragg_peak_of_the_cations": 0.175, "mean_atom_of_the_channel_faces": {"bonds_to_insulator_anions": 2.125, "bonds_to_insulator_cations": 0.375, "bonds_along_the_face": 0.0, "share_with_under_four_bonds": 0.125}, "largest_force_left_ev_angstrom": 0.111, "quench_ps": 13.8, "structure_from_learned_potential": {"lattice_angstrom": [[12.012, 0.0, 0.0], [0.0, 12.012, 0.0], [0.0, 0.0, 34.344]], "sites_fractional": [["In", 0.0574, 0.015, 0.4385], ["In", 0.2159, 0.2608, 0.4421], ["In", 0.0362, 0.4821, 0.4456], ["In", 0.2458, 0.731, 0.4436], ["In", 0.4952, 0.0132, 0.424], ["In", 0.7383, 0.2107, 0.4352], ["In", 0.4651, 0.4611, 0.4334], ["In", 0.7393, 0.7522, 0.4252], ["P", 0.1242, 0.3797, 0.3901], ["As", 0.3526, 0.1422, 0.3935], ["P", 0.1393, 0.8654, 0.3955], ["As", 0.3804, 0.6289, 0.3952], ["P", 0.6321, 0.3715, 0.3984], ["As", 0.8997, 0.1238, 0.3941], ["P", 0.629, 0.8937, 0.3835], ["As", 0.8889, 0.6241, 0.3937], ["In", 0.0053, 0.2537, 0.3472], ["In", 0.2468, 0.9996, 0.3489], ["In", 0.0036, 0.7532, 0.3493], ["In", 0.2506, 0.5072, 0.3489], ["In", 0.5048, 0.252, 0.3504], ["In", 0.7599, 0.0121, 0.3463], ["In", 0.5103, 0.7556, 0.3479], ["In", 0.7511, 0.5067, 0.351], ["P", 0.125, 0.125, 0.306], ["As", 0.375, 0.375, 0.306], ["P", 0.125, 0.625, 0.306], ["As", 0.375, 0.875, 0.306], ["P", 0.625, 0.125, 0.306], ["As", 0.875, 0.375, 0.306], ["P", 0.625, 0.625, 0.306], ["As", 0.875, 0.875, 0.306], ["In", 0.004, 0.0, 0.2623], ["In", 0.246, 0.25, 0.2623], ["In", 0.004, 0.5, 0.2623], ["In", 0.246, 0.75, 0.2623], ["In", 0.504, 0.0, 0.2623], ["In", 0.746, 0.25, 0.2623], ["In", 0.504, 0.5, 0.2623], ["In", 0.746, 0.75, 0.2623], ["P", 0.125, 0.375, 0.2186], ["As", 0.375, 0.125, 0.2186], ["P", 0.125, 0.875, 0.2186], ["As", 0.375, 0.625, 0.2186], ["P", 0.625, 0.375, 0.2186], ["As", 0.875, 0.125, 0.2186], ["P", 0.625, 0.875, 0.2186], ["As", 0.875, 0.625, 0.2186], ["In", 0.004, 0.25, 0.1749], ["In", 0.246, 0.0, 0.1749], ["In", 0.004, 0.75, 0.1749], ["In", 0.246, 0.5, 0.1749], ["In", 0.504, 0.25, 0.1749], ["In", 0.746, 0.0, 0.1749], ["In", 0.504, 0.75, 0.1749], ["In", 0.746, 0.5, 0.1749], ["P", 0.125, 0.125, 0.1312], ["As", 0.375, 0.375, 0.1312], ["P", 0.125, 0.625, 0.1312], ["As", 0.375, 0.875, 0.1312], ["P", 0.625, 0.125, 0.1312], ["As", 0.875, 0.375, 0.1312], ["P", 0.625, 0.625, 0.1312], ["As", 0.875, 0.875, 0.1312], ["In", 0.9942, 0.0142, 0.0865], ["In", 0.2505, 0.2466, 0.0853], ["In", 0.0021, 0.5046, 0.0856], ["In", 0.2419, 0.7525, 0.0863], ["In", 0.4963, 0.0109, 0.0858], ["In", 0.7535, 0.241, 0.0848], ["In", 0.4996, 0.5013, 0.0882], ["In", 0.7328, 0.7617, 0.0905], ["P", 0.1266, 0.376, 0.0445], ["As", 0.393, 0.1461, 0.0363], ["P", 0.1179, 0.883, 0.0447], ["As", 0.3812, 0.6308, 0.0431], ["P", 0.6152, 0.368, 0.0459], ["As", 0.8927, 0.1443, 0.0358], ["P", 0.6237, 0.8857, 0.0441], ["As", 0.871, 0.6469, 0.0506], ["In", 0.0792, 0.2848, 0.9799], ["In", 0.2385, 0.0168, 0.0088], ["In", 0.957, 0.8025, 0.0026], ["In", 0.2383, 0.5161, 0.0024], ["In", 0.5506, 0.2829, 0.9804], ["In", 0.7838, 0.975, 0.0049], ["In", 0.5175, 0.7512, 0.0005], ["In", 0.7362, 0.5154, 0.0175], ["Si", 0.9027, 0.265, 0.9005], ["N", 0.1383, 0.5829, 0.7381], ["Si", 0.8513, 0.8028, 0.5891], ["Si", 0.4425, 0.5474, 0.5525], ["O", 0.0792, 0.5441, 0.8153], ["O", 0.2431, 0.9485, 0.6695], ["Si", 0.6814, 0.6356, 0.9352], ["N", 0.8481, 0.0487, 0.8214], ["N", 0.1336, 0.9716, 0.535], ["Si", 0.9843, 0.0108, 0.822], ["O", 0.2796, 0.3689, 0.8865], ["Si", 0.6562, 0.6879, 0.5404], ["O", 0.3314, 0.4612, 0.7382], ["O", 0.3068, 0.8361, 0.5641], ["N", 0.5419, 0.9643, 0.4792], ["O", 0.1977, 0.4332, 0.5318], ["Si", 0.1665, 0.0337, 0.8447], ["O", 0.2366, 0.7221, 0.6272], ["O", 0.8854, 0.519, 0.4667], ["O", 0.5223, 0.3931, 0.6378], ["O", 0.5668, 0.597, 0.5555], ["Si", 0.1964, 0.0975, 0.523], ["O", 0.8354, 0.4662, 0.6071], ["Si", 0.3729, 0.5265, 0.7774], ["N", 0.996, 0.7369, 0.9478], ["Si", 0.3631, 0.9323, 0.7914], ["N", 0.1984, 0.6113, 0.9523], ["Si", 0.5256, 0.7925, 0.6647], ["O", 0.4485, 0.8522, 0.9603], ["O", 0.1239, 0.3028, 0.63], ["Si", 0.9121, 0.7091, 0.9093], ["N", 0.7991, 0.1621, 0.9008], ["Si", 0.6826, 0.941, 0.6324], ["O", 0.2694, 0.549, 0.673], ["Si", 0.2207, 0.4893, 0.7128], ["Si", 0.764, 0.0484, 0.7046], ["O", 0.6112, 0.5369, 0.9149], ["N", 0.4819, 0.873, 0.799], ["Si", 0.2176, 0.2344, 0.6028], ["O", 0.5622, 0.3335, 0.7088], ["O", 0.1618, 0.122, 0.4759], ["Si", 0.4675, 0.3315, 0.6013], ["Si", 0.2606, 0.7193, 0.5814], ["O", 0.6753, 0.9823, 0.6771], ["O", 0.1583, 0.8055, 0.761], ["O", 0.5736, 0.7453, 0.4495], ["Si", 0.7127, 0.8637, 0.9008], ["Si", 0.2801, 0.6497, 0.9162], ["O", 0.7997, 0.6021, 0.672], ["N", 0.4568, 0.379, 0.9391], ["O", 0.9326, 0.1769, 0.6196], ["Si", 0.762, 0.9843, 0.787], ["O", 0.1558, 0.1251, 0.9673], ["O", 0.5951, 0.1218, 0.5343], ["O", 0.3875, 0.5446, 0.5076], ["Si", 0.4833, 0.5004, 0.9143], ["O", 0.9241, 0.4937, 0.7617], ["O", 0.7267, 0.6327, 0.5039], ["N", 0.2705, 0.976, 0.8215], ["O", 0.4994, 0.0947, 0.835], ["O", 0.5572, 0.2345, 0.5927], ["Si", 0.1042, 0.3275, 0.531], ["Si", 0.0238, 0.9732, 0.5661], ["O", 0.7952, 0.4272, 0.9717], ["O", 0.7269, 0.9672, 0.9337], ["O", 0.9634, 0.0909, 0.5536], ["O", 0.0833, 0.1025, 0.8133], ["N", 0.6932, 0.225, 0.8338], ["O", 0.4542, 0.4193, 0.5654], ["O", 0.7745, 0.2107, 0.5682], ["Si", 0.9092, 0.1986, 0.5745], ["Si", 0.3671, 0.885, 0.9259], ["O", 0.2319, 0.1064, 0.6161], ["Si", 0.0528, 0.3526, 0.6693], ["Si", 0.8092, 0.1666, 0.8486], ["O", 0.7197, 0.5001, 0.8079], ["N", 0.7566, 0.0864, 0.4816], ["Si", 0.263, 0.9079, 0.527], ["O", 0.5068, 0.5346, 0.7804], ["O", 0.3358, 0.1928, 0.9306], ["O", 0.8378, 0.8139, 0.8916], ["Si", 0.9159, 0.442, 0.5709], ["O", 0.9467, 0.6607, 0.5229], ["O", 0.0244, 0.5225, 0.5737], ["O", 0.9252, 0.2404, 0.8538], ["O", 0.9485, 0.7125, 0.599], ["O", 0.0529, 0.9602, 0.8594], ["O", 0.9995, 0.2469, 0.9311], ["O", 0.8001, 0.8772, 0.6234], ["Si", 0.7881, 0.4832, 0.7667], ["O", 0.1431, 0.6994, 0.5582], ["O", 0.4048, 0.604, 0.9293], ["Si", 0.6084, 0.4086, 0.6736], ["Si", 0.8423, 0.4836, 0.6537], ["Si", 0.2355, 0.1022, 0.9291], ["O", 0.8074, 0.9828, 0.7424], ["N", 0.181, 0.2181, 0.551], ["Si", 0.5284, 0.0113, 0.8714], ["Si", 0.1603, 0.0189, 0.6422], ["N", 0.7632, 0.3543, 0.7477], ["O", 0.3293, 0.9481, 0.7447], ["Si", 0.6516, 0.1532, 0.5755], ["O", 0.9204, 0.8861, 0.5596], ["Si", 0.0179, 0.6535, 0.5639], ["O", 0.2363, 0.3648, 0.9629], ["Si", 0.3119, 0.476, 0.8591], ["Si", 0.6421, 0.2722, 0.7407], ["O", 0.1876, 0.5698, 0.4699], ["Si", 0.6284, 0.5904, 0.7902], ["O", 0.2791, 0.9785, 0.945], ["Si", 0.8492, 0.5756, 0.5066], ["N", 0.6268, 0.9055, 0.863], ["Si", 0.0555, 0.7974, 0.7916], ["O", 0.1163, 0.7542, 0.831], ["Si", 0.106, 0.6318, 0.851], ["O", 0.5827, 0.8512, 0.6267], ["Si", 0.3101, 0.675, 0.6638], ["O", 0.0726, 0.6201, 0.0116], ["O", 0.3229, 0.6534, 0.7745], ["O", 0.8317, 0.4747, 0.5365], ["O", 0.1502, 0.381, 0.7001], ["Si", 0.0637, 0.6204, 0.9643], ["Si", 0.6034, 0.8383, 0.4824], ["O", 0.9844, 0.9089, 0.7902], ["N", 0.2839, 0.7522, 0.7039], ["O", 0.4402, 0.6934, 0.6512], ["O", 0.5785, 0.0962, 0.9037], ["Si", 0.0287, 0.5737, 0.7721], ["Si", 0.8144, 0.2955, 0.7046], ["O", 0.8719, 0.0495, 0.6762], ["Si", 0.3254, 0.3282, 0.9295], ["Si", 0.2254, 0.6992, 0.7452], ["Si", 0.8679, 0.481, 0.9372], ["O", 0.6678, 0.1582, 0.9692], ["O", 0.7214, 0.8588, 0.7958], ["O", 0.444, 0.4927, 0.869], ["Si", 0.6019, 0.8332, 0.8178], ["Si", 0.5977, 0.1569, 0.8095], ["O", 0.749, 0.7323, 0.5704], ["O", 0.6698, 0.0438, 0.602], ["O", 0.5951, 0.5392, 0.6819], ["O", 0.6431, 0.6347, 0.9815], ["Si", 0.8214, 0.9648, 0.4814], ["N", 0.753, 0.3815, 0.6695], ["O", 0.4192, 0.954, 0.8901], ["N", 0.9775, 0.3186, 0.558], ["O", 0.3194, 0.0349, 0.522], ["N", 0.7474, 0.8513, 0.477], ["O", 0.995, 0.6457, 0.8782], ["O", 0.6277, 0.7448, 0.6913], ["O", 0.554, 0.2379, 0.7739], ["O", 0.2937, 0.7832, 0.9091], ["O", 0.3396, 0.29, 0.6075], ["O", 0.3502, 0.6201, 0.575], ["N", 0.7265, 0.1826, 0.7123], ["Si", 0.2688, 0.4844, 0.4954], ["O", 0.5737, 0.1678, 0.4549], ["O", 0.6099, 0.6953, 0.8186], ["O", 0.9767, 0.4633, 0.6613], ["Si", 0.3248, 0.8904, 0.7025], ["O", 0.58, 0.7897, 0.5259], ["O", 0.9763, 0.6981, 0.7752], ["Si", 0.6951, 0.1047, 0.9269], ["O", 0.4505, 0.8879, 0.685], ["O", 0.6492, 0.056, 0.7832], ["O", 0.0808, 0.332, 0.4834], ["N", 0.8158, 0.6099, 0.9241], ["Si", 0.6139, 0.082, 0.4904], ["O", 0.3131, 0.4585, 0.8126], ["O", 0.0824, 0.0926, 0.6703], ["O", 0.3226, 0.3895, 0.4648], ["O", 0.2728, 0.8366, 0.4877], ["O", 0.075, 0.9583, 0.6106], ["Si", 0.9593, 0.1415, 0.6642], ["O", 0.9507, 0.9525, 0.4776], ["N", 0.7108, 0.596, 0.747], ["O", 0.9976, 0.5036, 0.9506], ["O", 0.8633, 0.3946, 0.9016], ["N", 0.9507, 0.2643, 0.6893], ["O", 0.648, 0.7605, 0.9219], ["Si", 0.6864, 0.6251, 0.6995], ["O", 0.1948, 0.1005, 0.8853], ["N", 0.2313, 0.5908, 0.8723]]}, "structure_after_r2scan": {"lattice_angstrom": [[12.012, 0.0, 0.0], [0.0, 12.012, 0.0], [0.0, 0.0, 34.344]], "sites_fractional": [["In", 0.0568, 0.0066, 0.4395], ["In", 0.2198, 0.2461, 0.4435], ["In", 0.0404, 0.4627, 0.4494], ["In", 0.2442, 0.7172, 0.4448], ["In", 0.4956, 0.0015, 0.4257], ["In", 0.737, 0.2013, 0.4387], ["In", 0.4736, 0.4619, 0.4408], ["In", 0.737, 0.7403, 0.425], ["P", 0.1271, 0.3699, 0.3916], ["As", 0.3555, 0.133, 0.3946], ["P", 0.1398, 0.8575, 0.3963], ["As", 0.3817, 0.6194, 0.3968], ["P", 0.6329, 0.364, 0.3999], ["As", 0.8997, 0.1203, 0.3961], ["P", 0.63, 0.8872, 0.3837], ["As", 0.8901, 0.6164, 0.3953], ["In", 0.003, 0.2511, 0.3482], ["In", 0.2436, 0.9952, 0.3498], ["In", 0.9999, 0.7492, 0.3503], ["In", 0.2489, 0.5039, 0.3502], ["In", 0.5041, 0.2504, 0.3516], ["In", 0.7597, 0.0112, 0.3475], ["In", 0.5055, 0.7507, 0.349], ["In", 0.7497, 0.5028, 0.3524], ["P", 0.125, 0.125, 0.306], ["As", 0.375, 0.375, 0.306], ["P", 0.125, 0.625, 0.306], ["As", 0.375, 0.875, 0.306], ["P", 0.625, 0.125, 0.306], ["As", 0.875, 0.375, 0.306], ["P", 0.625, 0.625, 0.306], ["As", 0.875, 0.875, 0.306], ["In", 0.004, 0.0, 0.2623], ["In", 0.246, 0.25, 0.2623], ["In", 0.004, 0.5, 0.2623], ["In", 0.246, 0.75, 0.2623], ["In", 0.504, 0.0, 0.2623], ["In", 0.746, 0.25, 0.2623], ["In", 0.504, 0.5, 0.2623], ["In", 0.746, 0.75, 0.2623], ["P", 0.125, 0.375, 0.2186], ["As", 0.375, 0.125, 0.2186], ["P", 0.125, 0.875, 0.2186], ["As", 0.375, 0.625, 0.2186], ["P", 0.625, 0.375, 0.2186], ["As", 0.875, 0.125, 0.2186], ["P", 0.625, 0.875, 0.2186], ["As", 0.875, 0.625, 0.2186], ["In", 0.004, 0.25, 0.1749], ["In", 0.246, 0.0, 0.1749], ["In", 0.004, 0.75, 0.1749], ["In", 0.246, 0.5, 0.1749], ["In", 0.504, 0.25, 0.1749], ["In", 0.746, 0.0, 0.1749], ["In", 0.504, 0.75, 0.1749], ["In", 0.746, 0.5, 0.1749], ["P", 0.125, 0.125, 0.1312], ["As", 0.375, 0.375, 0.1312], ["P", 0.125, 0.625, 0.1312], ["As", 0.375, 0.875, 0.1312], ["P", 0.625, 0.125, 0.1312], ["As", 0.875, 0.375, 0.1312], ["P", 0.625, 0.625, 0.1312], ["As", 0.875, 0.875, 0.1312], ["In", 0.9958, 0.0112, 0.0873], ["In", 0.2543, 0.2421, 0.0854], ["In", 0.0083, 0.5015, 0.0841], ["In", 0.2494, 0.7447, 0.0869], ["In", 0.4977, 0.0083, 0.0861], ["In", 0.7568, 0.2384, 0.0864], ["In", 0.5022, 0.4987, 0.0888], ["In", 0.7312, 0.7637, 0.0914], ["P", 0.1264, 0.3631, 0.0444], ["As", 0.3962, 0.1396, 0.0353], ["P", 0.1262, 0.8819, 0.0473], ["As", 0.3844, 0.6222, 0.0425], ["P", 0.6138, 0.357, 0.0476], ["As", 0.8985, 0.1423, 0.0361], ["P", 0.6195, 0.8774, 0.043], ["As", 0.8628, 0.6384, 0.0537], ["In", 0.085, 0.2749, 0.9783], ["In", 0.2484, 0.0045, 0.0063], ["In", 0.9918, 0.7614, 0.0108], ["In", 0.2509, 0.4934, 0.0031], ["In", 0.5462, 0.2657, 0.9834], ["In", 0.7441, 0.0146, 0.0088], ["In", 0.5213, 0.7359, 0.9984], ["In", 0.7397, 0.4991, 0.0189], ["Si", 0.9042, 0.2455, 0.901], ["N", 0.1398, 0.5556, 0.741], ["Si", 0.8529, 0.7807, 0.5904], ["Si", 0.4437, 0.5272, 0.5543], ["O", 0.0775, 0.5188, 0.8186], ["O", 0.2474, 0.9252, 0.6716], ["Si", 0.6842, 0.6158, 0.9379], ["N", 0.8497, 0.0245, 0.8236], ["N", 0.1359, 0.9511, 0.5364], ["Si", 0.9859, 0.9867, 0.8232], ["O", 0.2846, 0.3478, 0.8878], ["Si", 0.6568, 0.6673, 0.5415], ["O", 0.3333, 0.4355, 0.7394], ["O", 0.3067, 0.8155, 0.5666], ["N", 0.5421, 0.9455, 0.4801], ["O", 0.1992, 0.4128, 0.534], ["Si", 0.1675, 0.014, 0.8451], ["O", 0.2364, 0.6992, 0.629], ["O", 0.8866, 0.5048, 0.4661], ["O", 0.5252, 0.3727, 0.6379], ["O", 0.5683, 0.5762, 0.5575], ["Si", 0.1992, 0.0772, 0.5245], ["O", 0.8334, 0.447, 0.607], ["Si", 0.3761, 0.5014, 0.7782], ["N", 0.9992, 0.7139, 0.9524], ["Si", 0.3648, 0.9064, 0.7942], ["N", 0.2018, 0.5849, 0.9539], ["Si", 0.5265, 0.765, 0.6667], ["O", 0.4366, 0.8432, 0.9646], ["O", 0.1271, 0.2781, 0.6318], ["Si", 0.9163, 0.6875, 0.9133], ["N", 0.8012, 0.1429, 0.9026], ["Si", 0.6833, 0.9159, 0.6351], ["O", 0.2677, 0.5245, 0.6747], ["Si", 0.2213, 0.4633, 0.7144], ["Si", 0.7687, 0.0205, 0.7067], ["O", 0.6145, 0.5199, 0.9162], ["N", 0.4835, 0.8502, 0.8047], ["Si", 0.2206, 0.2108, 0.6043], ["O", 0.563, 0.2986, 0.7078], ["O", 0.1657, 0.1056, 0.4778], ["Si", 0.4691, 0.3098, 0.602], ["Si", 0.2608, 0.6976, 0.5832], ["O", 0.6793, 0.9522, 0.6804], ["O", 0.1608, 0.7773, 0.7651], ["O", 0.5737, 0.7257, 0.4505], ["Si", 0.7164, 0.8433, 0.9039], ["Si", 0.2826, 0.6259, 0.9175], ["O", 0.7995, 0.5729, 0.6739], ["N", 0.4634, 0.3584, 0.9398], ["O", 0.9353, 0.1495, 0.6219], ["Si", 0.7641, 0.9584, 0.7892], ["O", 0.1588, 0.1123, 0.9671], ["O", 0.6026, 0.0883, 0.5375], ["O", 0.3888, 0.5267, 0.5094], ["Si", 0.4874, 0.4808, 0.915], ["O", 0.9252, 0.4655, 0.7646], ["O", 0.7267, 0.6098, 0.5056], ["N", 0.2729, 0.951, 0.8246], ["O", 0.5014, 0.0721, 0.8366], ["O", 0.5587, 0.2135, 0.5926], ["Si", 0.1056, 0.3065, 0.5334], ["Si", 0.0269, 0.9509, 0.5677], ["O", 0.7959, 0.4036, 0.9745], ["O", 0.7302, 0.9482, 0.9364], ["O", 0.966, 0.0683, 0.5554], ["O", 0.0844, 0.0774, 0.8127], ["N", 0.6942, 0.2007, 0.8351], ["O", 0.4535, 0.3984, 0.5664], ["O", 0.7769, 0.1864, 0.5715], ["Si", 0.9119, 0.1748, 0.5769], ["Si", 0.3631, 0.8658, 0.9266], ["O", 0.2354, 0.0829, 0.6179], ["Si", 0.0541, 0.3267, 0.6705], ["Si", 0.8104, 0.144, 0.8495], ["O", 0.7216, 0.4734, 0.8098], ["N", 0.7579, 0.0676, 0.4822], ["Si", 0.2653, 0.8876, 0.5292], ["O", 0.5097, 0.5098, 0.7822], ["O", 0.3408, 0.1704, 0.931], ["O", 0.8408, 0.7908, 0.8957], ["Si", 0.9159, 0.4189, 0.5716], ["O", 0.9467, 0.6384, 0.5247], ["O", 0.0243, 0.4995, 0.575], ["O", 0.9248, 0.2203, 0.8546], ["O", 0.9484, 0.6891, 0.6007], ["O", 0.0554, 0.9421, 0.8615], ["O", 0.0033, 0.2287, 0.931], ["O", 0.8011, 0.8545, 0.6248], ["Si", 0.7889, 0.4569, 0.7682], ["O", 0.1433, 0.677, 0.5602], ["O", 0.4079, 0.5823, 0.9315], ["Si", 0.6102, 0.38, 0.6744], ["Si", 0.8418, 0.4565, 0.6539], ["Si", 0.2346, 0.0865, 0.9279], ["O", 0.8109, 0.9558, 0.745], ["N", 0.1833, 0.1967, 0.553], ["Si", 0.5305, 0.9864, 0.872], ["Si", 0.1643, 0.9948, 0.6438], ["N", 0.7618, 0.3304, 0.7479], ["O", 0.3323, 0.9189, 0.7477], ["Si", 0.6542, 0.1288, 0.5782], ["O", 0.9234, 0.8636, 0.5615], ["Si", 0.0182, 0.6306, 0.5655], ["O", 0.248, 0.3422, 0.9647], ["Si", 0.3152, 0.4545, 0.8598], ["Si", 0.6436, 0.2443, 0.741], ["O", 0.1881, 0.5537, 0.4729], ["Si", 0.6316, 0.5651, 0.7921], ["O", 0.2723, 0.9603, 0.9435], ["Si", 0.8499, 0.5545, 0.5073], ["N", 0.6309, 0.8813, 0.8661], ["Si", 0.0551, 0.7699, 0.794], ["O", 0.1096, 0.7304, 0.835], ["Si", 0.106, 0.6067, 0.8536], ["O", 0.5836, 0.8259, 0.6291], ["Si", 0.3086, 0.6504, 0.6655], ["O", 0.0783, 0.6009, 0.014], ["O", 0.3258, 0.6281, 0.776], ["O", 0.8369, 0.4486, 0.5354], ["O", 0.1499, 0.3559, 0.7019], ["Si", 0.0681, 0.5941, 0.9658], ["Si", 0.6027, 0.8191, 0.4835], ["O", 0.9844, 0.8817, 0.793], ["N", 0.2819, 0.7272, 0.7059], ["O", 0.4397, 0.6668, 0.6537], ["O", 0.5789, 0.0722, 0.9051], ["Si", 0.0296, 0.546, 0.7745], ["Si", 0.8163, 0.2693, 0.7054], ["O", 0.8771, 0.0217, 0.6788], ["Si", 0.3332, 0.306, 0.9297], ["Si", 0.2262, 0.6726, 0.7473], ["Si", 0.8688, 0.4582, 0.94], ["O", 0.666, 0.1342, 0.9704], ["O", 0.7245, 0.8331, 0.799], ["O", 0.4468, 0.474, 0.8703], ["Si", 0.6054, 0.8065, 0.8207], ["Si", 0.5996, 0.1326, 0.8105], ["O", 0.7493, 0.7124, 0.5715], ["O", 0.6686, 0.0238, 0.6071], ["O", 0.5962, 0.5081, 0.6866], ["O", 0.6427, 0.6126, 0.9839], ["Si", 0.822, 0.9458, 0.4811], ["N", 0.7545, 0.3523, 0.6693], ["O", 0.4219, 0.9301, 0.8916], ["N", 0.9792, 0.295, 0.5608], ["O", 0.3219, 0.0141, 0.5243], ["N", 0.7471, 0.8323, 0.4786], ["O", 0.0008, 0.6187, 0.8842], ["O", 0.628, 0.7156, 0.6929], ["O", 0.5559, 0.2113, 0.7745], ["O", 0.2934, 0.7599, 0.9118], ["O", 0.3427, 0.2665, 0.6094], ["O", 0.3512, 0.5989, 0.577], ["N", 0.732, 0.1545, 0.7147], ["Si", 0.2685, 0.4665, 0.4976], ["O", 0.5738, 0.1533, 0.4589], ["O", 0.613, 0.6689, 0.8215], ["O", 0.9759, 0.4356, 0.6619], ["Si", 0.3262, 0.864, 0.7046], ["O", 0.5801, 0.7685, 0.5268], ["O", 0.977, 0.6704, 0.7777], ["Si", 0.6968, 0.0828, 0.9264], ["O", 0.4529, 0.8597, 0.6882], ["O", 0.6508, 0.0291, 0.7856], ["O", 0.0804, 0.313, 0.4859], ["N", 0.8195, 0.5893, 0.929], ["Si", 0.6158, 0.0614, 0.4922], ["O", 0.3162, 0.4342, 0.8138], ["O", 0.0867, 0.0674, 0.6724], ["O", 0.3216, 0.3739, 0.4669], ["O", 0.2762, 0.8147, 0.4904], ["O", 0.0787, 0.9346, 0.6122], ["Si", 0.9629, 0.115, 0.6664], ["O", 0.9512, 0.9323, 0.4765], ["N", 0.7144, 0.573, 0.7496], ["O", 0.9987, 0.477, 0.9554], ["O", 0.8637, 0.3748, 0.9037], ["N", 0.9534, 0.2381, 0.6913], ["O", 0.6509, 0.7435, 0.9274], ["Si", 0.6878, 0.5968, 0.7017], ["O", 0.1947, 0.0897, 0.8841], ["N", 0.2341, 0.5677, 0.8739]]}, "definitions": "The barrier for holes is the channel's valence edge less the insulator's, and that for electrons is the insulator's conduction edge less the channel's. By our own rule, the glass's valence edge passes over one filled level for every 20 anions, which in oxides usually puts it 0.2 to 0.7 eV under the highest, and with nitrogen can put it further. Its conduction edge passes over up to as many empty levels that are spread over fewer than ten atoms.", "notes_on_the_results": {"why_null": "Most of this design's stacks have no gap, so charge can cross their interfaces and pin the line-up. The mean barriers are left null, as are those of each stack with no gap."}, "run_times": ["r²SCAN and HSE06 on the channel's crystal in our DFT code (8 atoms): 118 s on 16 vCPUs (AMD EPYC).", "melt, quench and vibrations of the glass with PET-MAD, 6 runs (121 atoms): 1,526 to 1,768 s each on 4 vCPUs (Intel Xeon).", "r²SCAN relaxation of the glass in our DFT code, 6 runs (121 atoms): 119 to 493 s each on 16 vCPUs (AMD EPYC, Intel Xeon).", "levels of the glass in our DFT code, once with HSE06 and twice with dielectric-dependent PBE0, 6 runs (121 atoms): 172 to 542 s each on 16 vCPUs (AMD EPYC, Intel Xeon).", "melt and quench of the insulator on the channel with PET-MAD, 10 runs (271 atoms): 599 to 2,155 s each on 16 vCPUs (AMD EPYC, Intel Xeon).", "r²SCAN relaxation of the stack in our DFT code, 10 runs (271 atoms): 300 to 560 s each on 16 vCPUs (AMD EPYC, Intel Xeon)."]}